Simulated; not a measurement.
{"formula": "Sr4ScTi3O12", "space_group": "Im-3m", "property": "orbital make-up of the electronic states", "method": {"name": "r²SCAN, with Löwdin's projections of the states", "program": "our DFT code", "known_error": "In our tests on 61 crystals, our DFT code and VASP agreed within 0.05 eV on a centre and 1 point on a share nine times in ten, but another choice of orbitals often changes a share by 10 to 60% of itself, and typically moves a centre by 0.1 eV, or by 0.3 for an early metal's d and 0.7 for a metal's p."}, "notes": ["Our DFT code projects the states on free atoms' orbitals, made orthogonal by Löwdin's method, and our own script averages over energy, so counts and shares are approximate.", "A shell's centre is the mean energy of the middle 80% of its filled states, over all its element's atoms, and its marks are the means around their 10% and 90% points. Its count includes its share of the bonds, so a formally empty shell has one too.", "What a shell has below the lowest energy that is counted, as in the 2s bands of N, O and F, is left out, so its count can be short.", "Energies are from the Fermi level, and states are counted down to −12 eV. A shell may have gaps between its marks, so its centre is a mean and needn't be a level. Weight in a distant band can pull a mark far out, and the centre too.", "Densities of states are of both spins, and are converged to about 5%, except beside narrow peaks and in dips. Those at the Fermi level are averaged over about 0.1 eV, so beside a steep edge they take in its tail.", "The rest of the states lies in shells that aren't named, such as most elements' outer s, or in no orbital, as between the atoms. Most metals' empty p shells aren't projected on, so their neighbours' counts and shares take in part of that weight.", "The empty d shell of Sr is projected on for the shares, and not for the counts.", "The d shells of Sr and Sc are wide enough to take in part of the neighbours' states, so their weight in the filled states and at the Fermi level can be too high.", "The remaining notes are on the crystal's structure and ground state.", "Without a U, r²SCAN can turn an insulating oxide or halide with moments into a metal.", "r²SCAN can give a metal moments that are too large, or that the real one lacks, and can choose the wrong order."], "caution": "The crystal's structure or ground state is in some doubt; see the notes after the results.", "structure": {"cell": {"a": 7.911}, "sites": [["Sr", "8c", 0.25, 0.25, 0.25], ["Sc", "2a", 0, 0, 0], ["Ti", "6b", 0, 0.5, 0.5], ["O", "12d", 0.25, 0, 0.5], ["O", "12e", 0.2595, 0, 0]], "relaxed_in": "r²SCAN", "starting_structure": "a calculated one from the Alexandria database"}, "values": {"filled_shells": {"Sc 3d": {"electrons_per_atom": 1.3, "centre_eV": -2.61, "lower_mark_eV": -3.7, "upper_mark_eV": -1.1}, "Ti 3d": {"electrons_per_atom": 2.0, "centre_eV": -3.16, "lower_mark_eV": -4.0, "upper_mark_eV": -1.7}, "O 2p": {"electrons_per_atom": 5.0, "centre_eV": -2.03, "lower_mark_eV": -3.7, "upper_mark_eV": -0.5}}, "states_at_the_fermi_level_per_eV_per_atom": 0.28, "mean_states_per_eV_per_atom_in_ranges_from_the_fermi_level": {"−1.5 to 0 eV": 0.86, "−0.3 to 0 eV": 0.5, "0 to 0.3 eV": 0.17, "0 to 1.5 eV": 0.034}, "shares_at_the_fermi_level_percent": {"O 2p": 97, "Sr 4d": 2, "the rest": 1}, "states_at_the_fermi_level_per_eV_per_atom_of_its_element": {"Sr 4d": 0.024, "Sc 3d": 0.002, "Ti 3d": 0.004, "O 2p": 0.46}}, "ground_state": {"method": "r²SCAN", "program": "our DFT code", "energy_above_hull_meV_per_atom": 31, "magnetic_order": "ferromagnetic", "kind_of_order_is_decided_in_this_method": false}, "notes_on_the_results": {"notes": ["Within 1.5 eV of the Fermi level the density of states, per eV and atom and averaged over about 0.1 eV, is highest (1.26) at −0.80 eV. It stays above half of that from −1.68 to −0.28 eV, which reaches beyond those 1.5 eV. Within 1.5 eV of the Fermi level it is lowest (0.000) at the upper end of that range.", "The remaining notes are on the crystal's structure and ground state.", "The magnetic order is undecided, since the lowest states are too close to rank with confidence.", "The ground state's Fermi level lies about 0.3 eV below a gap of about 2.6 eV, with 1 hole between them for every 20 atoms. A functional without exact exchange, or a high symmetry, can spread out a carrier that the real crystal traps."]}, "run_times": {"this_property": ["Our DFT code, r²SCAN single point with density of states, 2 runs (20 atoms, 7×7×7 k-mesh, 12×12×12 k-mesh for the density of states, spin-polarised): 35 to 76 s each on 16 vCPUs.", "Of these, the runs added for the analysis of the shells (methods run: r²SCAN) used 9.3 vCPU-minutes.", "Of these, the runs added for the analysis of the Fermi level (methods run: r²SCAN) used 20 vCPU-minutes.", "A calculation may also rest on runs that weren't added for it."]}}